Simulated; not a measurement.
{"formula": "CaRh4Ga2Si", "space_group": "R-3m", "property": "electric field gradients and quadrupole couplings", "method": {"name": "r²SCAN", "program": "dft", "known_error": "In our tests on 74 crystals, 83 quadrupole couplings of various elements lay typically 10% from the measured ones, and within 25% four times in five, though small ones can be far off."}, "notes": ["The gradients are for atoms at rest. Vzz is the tensor's principal value of largest size. A coupling is the size of eQVzz/h, for the isotope's tabulated quadrupole moment Q (Stone, IAEA, INDC(NDS)-0833, 2021). A site's number counts its element's sites in the structure's order."], "caution": "Some of these results are doubtful; see the notes after them.", "values": {"sites": {"Ca": {"Vzz_1e21_V_per_m2": -3.24, "asymmetry": 0.0, "isotope": "43Ca", "quadrupole_coupling_size_MHz": 3.19, "highest_NQR_line_MHz": 0.684}, "Rh1": {"Vzz_1e21_V_per_m2": -0.23, "asymmetry": 0.0}, "Rh2": {"Vzz_1e21_V_per_m2": 9.31, "asymmetry": 0.0}, "Ga": {"Vzz_1e21_V_per_m2": 7.26, "asymmetry": 0.0, "Vzz_axis": "along c (towards a neighbouring Rh)", "isotope": "69Ga", "quadrupole_coupling_size_MHz": 30.0, "highest_NQR_line_MHz": 15.0}, "Si": {"Vzz_1e21_V_per_m2": -3.7, "asymmetry": 0.0}}}, "structure": {"cell": {"a": 4.254, "c": 23.546}, "sites": [["Ca", "3a", 0, 0, 0], ["Rh", "6c", 0, 0, 0.1341], ["Rh", "6c", 0, 0, 0.4023], ["Ga", "6c", 0, 0, 0.2458], ["Si", "3b", 0, 0, 0.5]], "relaxed_in": "r²SCAN", "starting_structure": "a calculated one from the Alexandria database"}, "ground_state": {"method": "r²SCAN", "program": "dft", "energy_above_hull_meV_per_atom": 105, "magnetic_order": "none"}, "notes_on_the_results": {"notes": ["By Löwdin's projections, Ga's p orbital along the axis of Vzz holds 0.71 electrons, and the two across it 0.78 each on average. These counts move charge from anions to cations, so they compare only between sites with like neighbours, and to about 0.03 electron. In our tests an imbalance of under 0.2 electron followed the gradient poorly.", "At Ca, Rh1, Rh2 and Si, a coarser mesh of k-points may change the gradient by up to a quarter, or by 0.04 × 10²¹ V/m² where it is small."]}, "run_times": {"this_property": ["r²SCAN single point with electric field gradients, 2 runs (8 atoms): 13 s (1,728 k-points) and 17 s (4,000 k-points) on 16 vCPUs (AMD EPYC).", "r²SCAN single point (8 atoms, 864 k-points): 26 s on 4 vCPUs (Intel Xeon).", "Together these used 9.7 vCPU-minutes."]}}